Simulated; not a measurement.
{"material": "amorphous Si₈₆Na₁₄ oxide", "family": "silicate glasses and oxynitrides", "design": {"base": "Si", "second": "Na", "second_percent": 14, "third": null, "third_percent": 0, "fourth": null, "fourth_percent": 0, "nitrogen": 0}, "nominal_atomic_percent": {"Na": 5.02, "O": 64.16, "Si": 30.82}, "method": "One cell of this glass, which learned potentials quenched from the melt and DFT then relaxed. One cell's values scatter about the glass's. Springs kept the hot anions from pairing. So fast a quench leaves more disorder than a real glass has, and the composition may really crystallise or unmix. VASP then calculated the cells in r²SCAN+rVV10 at one k-point, without spin. A cell counts as relaxed if no force is over 0.15 eV/Å. A learned potential proposes how the ions follow a strain or a field, and directions in which it slides are pinned. That can leave one cell's modulus a fifth too high. The moduli are Voigt's averages, an upper bound. Neighbours are counted within 1.32 times the cation's usual distance to its three nearest anions, and their means are over the cations. The mean bond length averages each kind of bond's median. The formation energy is from the elements' crystals and molecules, whose runs had their own cutoff and k-meshes, with no correction. The electrons' responses are plain r²SCAN's. The spectrum is of independent electrons on a finer mesh, with the empty bands raised by HSE06's shift. Tauc's line is fitted where α is 30,000 to 200,000 per cm, and no gap is given where it ends well below the cells' lowest transitions. The index is at 633 nm, from ε∞ in a finite field, with that spectrum's dispersion.", "check_against_measurements": {"summary": "Against measurements on dense films and bulk glasses of oxides and oxynitrides, this method's mean error, and its root-mean-square error in a change, were: density 1% low and 5% (45 cases); Young's modulus 18% low and 21% (29 cases); index 1% high and 3% (34 cases); dielectric constant κ 3% low and 37% (76 cases); Tauc gap 13% low and 23% (31 cases, and 1 with no value). Over amorphous materials of all sorts, they were 1% high and 2% for 50 bond lengths, and 1% high and 13% for 53 coordination numbers. No formation energy or thermal conductivity was compared.", "properties": {"density": {"bar": "met", "least_change_taken_as_resolved": "12%"}, "Young's modulus": {"bar": "missed, with an error in a change of 21% (23% among films), against a bar of 11% and 64% for predicting no change", "least_change_taken_as_resolved": "26%"}, "refractive index": {"bar": "missed, with an error in a change of 4.1% among films, against a bar of 3.5% and 19% for predicting no change", "least_change_taken_as_resolved": "7%"}, "dielectric constant κ": {"bar": "missed, with an error in a change of 37% (45% among films), against a bar of 15% and 90% for predicting no change", "least_change_taken_as_resolved": "45%"}, "Tauc gap": {"bar": "missed, with an error in a change of 23%, against a bar of 9% and 39% for predicting no change", "least_change_taken_as_resolved": "26%"}, "mean bond length": {"bar": "missed, with an error in a change of 2.7% among films, against a bar of 2% and 22% for predicting no change", "least_change_taken_as_resolved": "4%"}, "mean coordination number": {"bar": "missed, with an error in a change of 13% (15% among films), against a bar of 10% and 69% for predicting no change", "least_change_taken_as_resolved": "17%"}}}, "atoms_in_the_cell": {"Na": 4, "O": 64, "Si": 31}, "density_g_per_cm3": 2.27, "youngs_modulus_gpa": 65.487, "mean_coordination": 4.114, "mean_bond_length_angstrom": 1.731, "formation_energy_ev_per_atom": -2.932, "bulk_modulus_gpa": 40.429, "shear_modulus_gpa": 26.62, "failures": [], "structure_from_the_learned_potential": {"cubic_cell_side_angstrom": 11.338, "positions_angstrom": {"Na": [[2.515, 4.999, 8.516], [3.331, 4.73, 1.877], [1.76, 5.476, 5.763], [3.718, 7.697, 5.278]], "O": [[5.575, 10.262, 6.892], [3.785, 0.945, 7.152], [5.891, 2.024, 5.542], [1.021, 8.25, 11.054], [11.065, 6.165, 0.366], [2.868, 7.365, 1.388], [0.742, 9.734, 4.984], [7.847, 1.506, 1.878], [8.867, 10.743, 2.928], [0.205, 3.62, 1.037], [5.636, 2.619, 2.95], [10.673, 2.956, 6.91], [3.572, 10.223, 8.644], [8.102, 3.164, 6.531], [7.311, 4.638, 9.662], [3.377, 9.329, 11.086], [9.968, 5.229, 2.436], [7.27, 8.618, 3.642], [5.998, 2.92, 8.082], [5.283, 4.444, 4.892], [11.116, 7.378, 6.005], [1.163, 1.039, 7.486], [3.758, 0.56, 10.8], [1.584, 2.061, 2.522], [7.876, 3.824, 3.1], [6.033, 6.497, 2.746], [1.316, 1.443, 0.011], [8.889, 11.006, 0.334], [0.524, 7.855, 2.31], [10.516, 1.226, 1.696], [4.769, 5.01, 9.263], [5.666, 7.516, 9.728], [5.661, 10.159, 10.243], [9.987, 9.92, 9.543], [8.01, 9.569, 7.719], [9.628, 8.942, 4.599], [5.001, 5.93, 0.398], [3.836, 5.927, 6.591], [2.322, 6.291, 3.733], [2.786, 2.354, 9.305], [2.537, 0.143, 4.029], [5.909, 6.959, 5.267], [9.826, 4.165, 4.793], [7.903, 8.84, 10.408], [9.827, 7.612, 8.277], [2.108, 3.153, 6.946], [9.967, 8.636, 0.635], [6.378, 5.318, 7.216], [9.269, 4.23, 0.029], [0.656, 5.831, 7.867], [3.473, 2.566, 4.349], [0.889, 2.003, 4.953], [8.229, 6.19, 4.187], [6.786, 3.566, 0.707], [3.119, 6.84, 10.164], [2.708, 8.883, 3.577], [10.48, 9.782, 6.961], [3.384, 3.113, 0.435], [7.656, 10.597, 5.28], [7.563, 6.087, 0.581], [7.34, 0.785, 7.365], [6.098, 8.301, 0.822], [9.519, 5.38, 7.064], [3.186, 9.886, 5.996]], "Si": [[4.038, 10.667, 7.159], [6.192, 6.727, 1.175], [0.54, 2.05, 1.289], [2.59, 1.814, 7.832], [6.329, 8.74, 10.603], [4.655, 6.323, 10.192], [5.066, 2.906, 4.449], [6.9, 7.082, 3.994], [6.145, 4.462, 8.559], [7.714, 4.614, 11.222], [10.681, 6.512, 7.39], [9.218, 9.62, 10.929], [2.584, 7.956, 11.24], [10.851, 8.929, 5.635], [11.271, 7.713, 0.796], [2.064, 7.535, 2.82], [7.162, 10.611, 6.821], [2.267, 10.031, 4.634], [5.274, 5.623, 6.047], [9.069, 0.47, 1.726], [7.021, 2.854, 2.146], [2.148, 1.706, 3.961], [6.831, 2.226, 6.859], [9.502, 3.943, 6.366], [10.464, 4.799, 0.964], [4.062, 10.466, 10.185], [9.553, 9.203, 8.154], [0.726, 2.297, 6.523], [2.858, 1.938, 10.915], [8.97, 4.867, 3.628], [8.351, 9.754, 4.088]]}}, "structure_relaxed_by_dft": {"cubic_cell_side_angstrom": 11.327, "positions_angstrom": {"Na": [[2.512, 4.977, 8.516], [3.331, 4.766, 1.887], [1.745, 5.471, 5.754], [3.712, 7.689, 5.291]], "O": [[5.571, 10.24, 6.886], [3.787, 0.944, 7.137], [5.883, 2.006, 5.533], [1.02, 8.264, 11.049], [11.065, 6.164, 0.364], [2.87, 7.356, 1.379], [0.748, 9.697, 4.974], [7.859, 1.525, 1.881], [8.866, 10.744, 2.933], [0.209, 3.615, 1.033], [5.63, 2.617, 2.947], [10.655, 2.946, 6.905], [3.563, 10.219, 8.641], [8.083, 3.158, 6.521], [7.303, 4.628, 9.646], [3.39, 9.326, 11.081], [9.967, 5.23, 2.435], [7.26, 8.616, 3.63], [5.97, 2.916, 8.066], [5.285, 4.436, 4.895], [11.096, 7.352, 6.005], [1.165, 1.035, 7.484], [3.772, 0.571, 10.795], [1.584, 2.054, 2.518], [7.861, 3.842, 3.098], [6.02, 6.489, 2.739], [1.334, 1.447, 0.002], [8.86, 10.992, 0.335], [0.535, 7.849, 2.314], [10.519, 1.21, 1.683], [4.754, 5.0, 9.25], [5.662, 7.503, 9.705], [5.667, 10.152, 10.211], [9.988, 9.911, 9.543], [8.008, 9.556, 7.72], [9.618, 8.929, 4.596], [4.987, 5.925, 0.389], [3.822, 5.915, 6.592], [2.342, 6.273, 3.725], [2.796, 2.358, 9.293], [2.529, 0.142, 4.033], [5.892, 6.958, 5.262], [9.815, 4.172, 4.797], [7.901, 8.812, 10.399], [9.822, 7.601, 8.282], [2.107, 3.153, 6.938], [9.956, 8.632, 0.649], [6.372, 5.321, 7.21], [9.261, 4.23, 0.031], [0.651, 5.803, 7.871], [3.467, 2.567, 4.347], [0.884, 2.0, 4.951], [8.217, 6.197, 4.188], [6.775, 3.574, 0.705], [3.107, 6.844, 10.142], [2.725, 8.872, 3.571], [10.482, 9.763, 6.959], [3.394, 3.137, 0.434], [7.655, 10.586, 5.281], [7.55, 6.091, 0.572], [7.329, 0.78, 7.37], [6.07, 8.3, 0.81], [9.492, 5.369, 7.076], [3.181, 9.869, 5.997]], "Si": [[4.037, 10.653, 7.155], [6.175, 6.725, 1.168], [0.547, 2.046, 1.279], [2.594, 1.814, 7.823], [6.324, 8.73, 10.58], [4.64, 6.318, 10.171], [5.062, 2.9, 4.446], [6.884, 7.082, 3.988], [6.132, 4.456, 8.548], [7.707, 4.615, 11.207], [10.664, 6.493, 7.396], [9.205, 9.608, 10.924], [2.583, 7.961, 11.225], [10.84, 8.905, 5.63], [11.264, 7.713, 0.801], [2.076, 7.525, 2.817], [7.158, 10.595, 6.821], [2.27, 10.015, 4.63], [5.264, 5.618, 6.042], [9.063, 0.472, 1.721], [7.015, 2.861, 2.143], [2.144, 1.706, 3.959], [6.816, 2.217, 6.854], [9.483, 3.936, 6.368], [10.461, 4.798, 0.96], [4.068, 10.467, 10.178], [9.551, 9.192, 8.155], [0.721, 2.293, 6.522], [2.875, 1.953, 10.907], [8.963, 4.875, 3.628], [8.345, 9.747, 4.083]]}}, "run_times": ["melt and quench on the learned potential PET-MAD-S 1.6, 3 runs (102 atoms): 3,943 to 4,663 s each on 4 vCPUs (AMD EPYC).", "r²SCAN+rVV10 relaxation in VASP, 6 runs (99 to 102 atoms): 394 to 1,297 s each on 16 vCPUs (AMD EPYC, Intel Xeon).", "r²SCAN response to a field in VASP, 4 runs (99 to 102 atoms): 701 to 1,603 s each on 16 vCPUs (AMD EPYC, Intel Xeon).", "r²SCAN+rVV10 force constants in VASP, 4 runs (99 to 102 atoms): 998 to 1,343 s each on 16 vCPUs (AMD EPYC, Intel Xeon).", "r²SCAN+rVV10 elastic constants in VASP, 6 runs (99 to 102 atoms): 1,619 to 3,071 s each on 16 vCPUs (AMD EPYC, Intel Xeon).", "HSE06 levels in VASP, 4 runs (99 to 102 atoms): 115 to 213 s each on 16 vCPUs (AMD EPYC).", "r²SCAN optical spectrum in VASP, 4 runs (99 to 102 atoms): 531 to 613 s each on 16 vCPUs (AMD EPYC, Intel Xeon).", "melt and quench on the learned potential PET-MAD-S 1.6 (with VASP's single points, to correct its pressure), 3 runs (99 atoms): 6,906 to 7,192 s each on 4 vCPUs (AMD EPYC).", "r²SCAN response to a field in VASP (again, by damped steps, as the Born charges had missed their sum rule) (99 atoms): 1,952 s on 16 vCPUs (Intel Xeon)."]}